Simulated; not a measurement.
{"formula": "CoNiCuSi", "space_group": "F-43m", "property": "orbital make-up of the electronic states", "method": {"name": "r²SCAN, with Löwdin's projections of the states", "program": "our DFT code", "known_error": "In our tests on 61 crystals, our DFT code and VASP agreed within 0.05 eV on a centre and 1 point on a share nine times in ten, but another choice of orbitals often changes a share by 10 to 60% of itself, and typically moves a centre by 0.1 eV, or by 0.3 for an early metal's d and 0.7 for a metal's p."}, "notes": ["Our DFT code projects the states on free atoms' orbitals, made orthogonal by Löwdin's method, and our own script averages over energy, so counts and shares are approximate.", "A shell's centre is the mean energy of the middle 80% of its filled states, over all its element's atoms, and its marks are the means around their 10% and 90% points. Its count includes its share of the bonds, so a formally empty shell has one too.", "Energies are from the Fermi level, and states are counted down to −12 eV, or −17 for Si 3p. A shell may have gaps between its marks, so its centre is a mean and needn't be a level. Weight in a distant band can pull a mark far out, and the centre too.", "Densities of states are of both spins, and are converged to about 5%, except beside narrow peaks and in dips. Those at the Fermi level are averaged over about 0.1 eV, so beside a steep edge they take in its tail.", "The rest of the states lies in shells that aren't named, such as most elements' outer s, or in no orbital, as between the atoms. Most metals' empty p shells aren't projected on, so their neighbours' counts and shares take in part of that weight.", "The remaining notes are on the crystal's structure and ground state.", "r²SCAN puts the magnetic metals Cr, Fe and Co too low in energy beside many of their compounds, so one that has been made can seem unstable, most of all where that element is among its competing phases.", "r²SCAN can give a metal moments that are too large, or that the real one lacks, and can choose the wrong order."], "caution": "The crystal's structure or ground state is in some doubt; see the notes after the results.", "structure": {"cell": {"a": 5.563}, "sites": [["Co", "4a", 0, 0, 0], ["Ni", "4b", 0.5, 0.5, 0.5], ["Cu", "4c", 0.25, 0.25, 0.25], ["Si", "4d", 0.75, 0.75, 0.75]], "relaxed_in": "r²SCAN", "starting_structure": "a calculated one from the Open Quantum Materials Database"}, "values": {"filled_shells": {"Co 3d": {"electrons_per_atom": 8.0, "centre_eV": -2.39, "lower_mark_eV": -4.8, "upper_mark_eV": -0.8}, "Ni 3d": {"electrons_per_atom": 8.9, "centre_eV": -2.36, "lower_mark_eV": -4.6, "upper_mark_eV": -1.0}, "Cu 3d": {"electrons_per_atom": 9.7, "centre_eV": -3.38, "lower_mark_eV": -5.0, "upper_mark_eV": -1.6}, "Si 3p": {"electrons_per_atom": 3.2, "centre_eV": -4.94, "lower_mark_eV": -7.3, "upper_mark_eV": -1.5}}, "states_at_the_fermi_level_per_eV_per_atom": 0.29, "mean_states_per_eV_per_atom_in_ranges_from_the_fermi_level": {"−1.5 to 0 eV": 0.95, "−0.3 to 0 eV": 0.33, "0 to 0.3 eV": 0.29, "0 to 1.5 eV": 0.44}, "shares_at_the_fermi_level_percent": {"Co 3d": 33, "Ni 3d": 24, "Si 3p": 17, "Cu 3d": 11, "the rest": 16}, "states_at_the_fermi_level_per_eV_per_atom_of_its_element": {"Co 3d": 0.38, "Ni 3d": 0.27, "Cu 3d": 0.12, "Si 3p": 0.19}}, "ground_state": {"method": "r²SCAN", "program": "our DFT code", "energy_above_hull_meV_per_atom": 55, "magnetic_order": "antiferromagnetic"}, "notes_on_the_results": {"notes": ["Within 1.5 eV of the Fermi level the density of states, per eV and atom and averaged over about 0.1 eV, is highest (1.80) at the lower end of that range. Within 1.5 eV of the Fermi level it is lowest (0.29) at the Fermi level.", "The remaining notes are on the crystal's structure and ground state.", "In its magnetic order, a distortion strains the crystal by up to 0.2%, which is averaged out in the structure that is given."]}, "run_times": {"this_property": ["Our DFT code, r²SCAN single point with density of states (8 atoms, 567 k-points, 3,468-point k-mesh for the density of states, spin-polarised): 69 s on 16 vCPUs (AMD EPYC)."]}}